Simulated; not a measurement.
{"formula": "BaLaCu2O5", "space_group": "P4/mmm", "property": "altermagnetism and spin splitting", "method": {"name": "r²SCAN", "program": "dft", "known_error": "Its classing of a given order agreed with a second analysis for all 137 antiferromagnets in our tests, so it is as sure as the calculated order and structure."}, "notes": ["These values belong to the calculated collinear order, which may well not be the real one, and another order would have others.", "The remaining notes are on the crystal's structure and ground state.", "Without a U, r²SCAN can turn an insulating oxide or halide with moments into a metal.", "r²SCAN can give a metal moments that are too large, or that the real one lacks, and can choose the wrong order."], "structure": {"cell": {"a": 3.928, "c": 7.685}, "sites": [["Ba", "1a", 0, 0, 0], ["La", "1b", 0, 0, 0.5], ["Cu", "2h", 0.5, 0.5, 0.2573], ["O", "1c", 0.5, 0.5, 0], ["O", "4i", 0, 0.5, 0.2966]], "relaxed_in": "r²SCAN", "starting_structure": "a calculated one from the Alexandria database"}, "values": {"is_altermagnet": false, "largest_spin_moment_within_a_sphere_μB": 0.63}, "ground_state": {"method": "r²SCAN", "program": "dft", "energy_above_hull_meV_per_atom": 20, "magnetic_order": "antiferromagnetic"}, "notes_on_the_results": {"notes": ["In the calculated order, spins are opposed in all of the Cu–Cu pairs at 3.73 Å and in all at 3.93 Å. The real crystal's pattern can be another.", "It isn't an altermagnet, since a translation takes one spin's atoms to the other's, which makes the two spins' bands the same at every k-point. None of the orders that were searched is one."]}}